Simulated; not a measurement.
{"formula": "YTiSi3", "space_group": "P6_3/mmc", "property": "Bader charges", "method": {"name": "r²SCAN, with Bader's analysis of the density", "program": "our DFT code", "known_error": "In our tests on over 100 crystals, our DFT code's and VASP's mean charges of an element differed by 0.01 e in the median, and by about 0.3 e at most, in perchlorates, where our DFT code's match a calculation with all the electrons."}, "notes": ["A Bader charge is not an oxidation state: in a salt it's usually smaller, and in an alloy it also counts how the atoms share the space.", "Our own script averages the atoms' charges, and gives any maximum of the density on a bond between two like atoms of a non-metal or metalloid to those atoms.", "Electrons between the atoms, as in an electride, count as an atom's unless the density has a maximum there."], "values": {"mean_charges_e": {"Y": 1.74, "Ti": 1.16, "Si": -0.97}, "mean_basin_volumes_Å3": {"Y": 15.3, "Ti": 10.7, "Si": 21.4}}, "structure": {"cell": {"a": 6.032, "c": 5.733}, "sites": [["Y", "2c", "1/3", "2/3", 0.25], ["Ti", "2a", 0, 0, 0], ["Si", "6h", 0.7981, 0.5962, 0.25]], "relaxed_in": "r²SCAN", "starting_structure": "a calculated one from the Alexandria database"}, "ground_state": {"method": "r²SCAN", "program": "our DFT code", "energy_above_hull_meV_per_atom": 73, "magnetic_order": "none"}, "run_times": {"this_property": ["Our DFT code, r²SCAN single point with Bader charges (10 atoms, 576 k-points): 23 s on 4 vCPUs (AMD EPYC)."]}}